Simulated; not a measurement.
{"formula": "CoSb3", "space_group": "Im-3", "property": "the gap in a hybrid that is tuned to an exact condition in this crystal", "method": {"name": "an optimally tuned hybrid, starting from the crystal as relaxed in r²SCAN", "program": "Our DFT code; Quantum ESPRESSO 7.5 and the patched development version 8.0dev_s227 for the tuning; Wannier90 4.0.3", "run_in": "an optimally tuned hybrid", "in_general": "It is a PBE-based variant of Wing et al.'s hybrid (arXiv:2012.03278). Exact exchange has a share 1/ε∞ at long range. At short range it is tuned until removing an electron from a valence Wannier function costs its level's depth. Elements beyond Ni bring spin–orbit coupling. On 16 simple solids' measured cells, ours missed measured gaps by 0.13 eV on average, 0.4 at worst, allowing for omitted zero-point motion. Quantum ESPRESSO gives the energies, Wannier90 the function, pydefect the images' term and our DFT code the bands. Our own scripts find the share and the function's level and spread, and take spin–orbit coupling and off-mesh edges from a simpler hybrid.", "caveats": ["If this gap lies between the filled and the empty d levels of Co, a hybrid may overstate it, since in pyrite HSE06 sets such levels over 1 eV farther apart than GW does (Zhang and Jiang, 2021, Front. Chem. 9, 747972)."]}, "notes": ["The crystal as relaxed in r²SCAN was calculated, with no atom moved, in a hybrid based on PBE whose share of exact exchange changes smoothly with the distance between electrons, from one value to another, and is half-way at 1.3 Å. That distance, set by a range parameter of 0.2 per bohr, is held fixed. Quantum ESPRESSO and Wannier90 tuned the share, and our DFT code gave the bands.", "If this gap lies between the filled and the empty d levels of Co, a hybrid may overstate it, since in pyrite HSE06 sets such levels over 1 eV farther apart than GW does (Zhang and Jiang, 2021, Front. Chem. 9, 747972)."], "caution": "Some of these results are doubtful; see the notes after them.", "values": {"band_gap_by_the_optimally_tuned_hybrid_in_eV": null, "excess_of_the_least_direct_gap_over_the_band_gap_by_the_optimally_tuned_hybrid_in_eV": null, "tuned_share_of_exact_exchange_at_short_range_in_%": 15.2, "spread_of_the_Wannier_function_that_it's_tuned_on_in_Å²": 7.04}, "structure": {"cell": {"a": 9.056}, "sites": [["Co", "8c", 0.25, 0.25, 0.25], ["Sb", "24g", 0, 0.1586, 0.334]], "relaxed_in": "r²SCAN", "starting_structure": "a measured one from the Crystallography Open Database"}, "notes_on_the_results": {"notes": ["At long range the share is 3.8%, the inverse of the electronic permittivity, which by perturbation theory in r²SCAN is 26.6.", "The share at short range was tuned on a Wannier function of the topmost isolated valence bands (9 per formula unit). Of the functions nearest to Sb, which make up 90% of the levels near the valence top, it had the highest mean level in a first trial. Its centre is 1.50 Å from Sb and 1.50 Å from another Sb, and its spread is 7.04 Å².", "In exact theory, taking an electron out of the highest filled level costs just that level's depth. A solid's bands are too spread out to show whether a hybrid obeys this, so it is asked of the function. In a cell of 64 atoms, with 0.07 eV added for the hole's periodic images, taking the electron out cost within 0.01 eV of the depth at a share of 15%, and 0.06 eV less than the depth at a share of 22%. A straight line through those gives the tuned share, 15.2%. An error of a tenth in the images' term would move that by 0.8 points.", "Band gap in the tuned hybrid, without spin–orbit coupling: 0.50 eV, direct, at Γ.", "The gap with the coupling isn't given. With the coupling, r²SCAN's gap is 0.40 eV, but it may be one between inverted bands, which this hybrid would misjudge. In an ordinary gap the coupling makes about the same change in r²SCAN and in the hybrid, and that couldn't be shown here."]}, "run_times": {"this_calculation": ["Our DFT code, r²SCAN DFPT permittivity and Born charges with their ground state (16 atoms, 5×5×5 k-mesh, 10×10×10 k-mesh for the field's response in a reduced basis): 4.2 min on 16 vCPUs (AMD EPYC).", "pydefect, image-charge correction: 1 s on 4 vCPUs (AMD EPYC).", "Our DFT code, PBE-based global hybrid single point (16 atoms, 4×4×4 k-mesh): 38 s on 16 vCPUs (AMD EPYC).", "Our DFT code, PBE-based global hybrid single point with band energies (16 atoms, 4×4×4 k-mesh, bands at 4 k-points): 2.0 min on 16 vCPUs (AMD EPYC).", "Our DFT code, range-separated hybrid single point (16 atoms, 4×4×4 k-mesh): 39 s on 16 vCPUs (AMD EPYC).", "Our DFT code, r²SCAN+SOC single point with band energies (16 atoms, 32 k-points, with a search for the band edges over many further k-points): 13 min on 16 vCPUs (AMD EPYC)."]}}